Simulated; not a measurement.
{"formula": "NaScAt4", "space_group": "P2/m", "property": "spin–orbit splittings at the band edges", "method": {"name": "r²SCAN with spin–orbit coupling", "program": "dft", "known_error": "In our tests on 11 semiconductors with no atom heavier than tellurium, r²SCAN's split-off energies were typically 5% under the measured ones (in Carrier and Wei, arXiv:cond-mat/0403409), while its gaps are usually too narrow, and its spin splittings have had only one test against measurement (Sakano et al., arXiv:1205.3005)."}, "notes": ["The bands, and so the gap, were made self-consistent with spin–orbit coupling, with no atom moved.", "The crystal has an inversion, which with time reversal keeps every level twofold, so no band's spins are split.", "The remaining notes are on the crystal's structure and ground state.", "Nearly all the compounds of At from which the hull is built are copies of like elements' compounds, so a missing competing phase is likelier than usual.", "Spin–orbit coupling, left out unless a result names it, is strong in At. In our r²SCAN tests it raised four astatides' formation energies by 0.2 eV per At atom, lowered KAtF₄'s by as much, and narrowed the astatides' gaps by up to 0.9 eV.", "The gap in r²SCAN+rVV10 is typically 20 to 30% too narrow, by our tests.", "With spin–orbit coupling a gap in r²SCAN+rVV10 is usually too narrow, so it needn't be nearer the real one than the gap without."], "caution": "Some of these results are doubtful; see the notes after them.", "structure": {"cell": {"a": 7.007, "b": 4.321, "c": 7.796, "beta": 88.76}, "sites": [["Na", "1a", 0, 0, 0], ["Sc", "1f", 0, 0.5, 0.5], ["At", "2m", 0.2503, 0, 0.65], ["At", "2n", 0.2577, 0.5, 0.1939]], "relaxed_in": "r²SCAN+rVV10", "starting_structure": "a guess, made by putting other elements into a known structure and scaling its cell"}, "values": {"r²SCAN_gap_without_the_coupling_eV": 1.51, "r²SCAN_gap_with_the_coupling_eV": 0.76, "valence_top_at": "Γ", "conduction_bottom_at": "Γ", "valence_spin_splitting_meV": 0, "valence_spin_splitting_coefficient_α_eV_Å": 0, "conduction_spin_splitting_meV": 0, "conduction_spin_splitting_coefficient_α_eV_Å": 0}, "ground_state": {"method": "r²SCAN+rVV10", "program": "dft", "energy_above_hull_meV_per_atom": 27, "magnetic_order": "none"}, "notes_on_the_results": {"notes": ["Without the coupling, the valence edge at Γ has three levels within 359 meV. With it, the second pair of levels there lies 202 meV lower than the first, and the third 759 meV lower. The closest fit to one threefold level has a split-off energy of 601 meV. That doesn't count as a value, since levels so far apart may be unrelated, and fit by chance.", "Without the coupling, the conduction edge isn't a threefold level that lies clear of the other bands, so it gets no split-off energy."]}, "run_times": {"this_property": ["r²SCAN single point, 2 runs (6 atoms): 10 s (48 k-points) and 40 s (168 k-points) on 4 vCPUs (Intel Xeon).", "r²SCAN single point with band energies, 2 runs (6 atoms, 48 k-points): 21 s (bands at 22 k-points) and 52 s (bands at 94 k-points) on 4 vCPUs (Intel Xeon).", "r²SCAN+SOC single point with band energies (6 atoms, 48 k-points, with a search for the band edges over many further k-points): 5.8 min on 16 vCPUs (Intel Xeon).", "Together these used 1.7 vCPU-hours."]}}